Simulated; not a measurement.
{"formula": "Ba3SrMg4F16", "space_group": "Cm", "property": "elastic stiffness", "method": {"name": "r²SCAN, from the stresses under strains of about 1% with the atoms relaxed, at 0 K", "program": "dft", "known_error": "In our tests of r²SCAN on semiconductors and insulators without moments, the bulk modulus was typically 6% from the measured one (167 crystals), and the shear modulus 4%, mostly too high (57)."}, "notes": ["The constants are the independent ones, in Voigt's notation, with x along a and y in the plane of a and b.", "The first three moduli are a polycrystal's, as Hill's means of Reuss's and Voigt's bounds, and they give the sound speeds and the Debye temperature. The hydrostatic bulk modulus is a single crystal's, in the limit of zero pressure. The minimum conductivity is Cahill's estimate of what vibrations alone would carry in the same solid fully disordered, at high temperature, and isn't the crystal's.", "An elastically stable crystal can still have unstable vibrations.", "The remaining notes are on the crystal's structure and ground state.", "The gap of a halide in r²SCAN is typically 25 to 35% too narrow, by our tests."], "values": {"bulk_modulus_GPa": 64.9, "shear_modulus_GPa": 34.0, "young_modulus_GPa": 86.8, "poisson_ratio": 0.28, "elastically_stable": true, "elastic_constants_GPa": {"C11": 85.4, "C12": 47.2, "C13": 40.6, "C22": 148, "C23": 57.6, "C33": 89.8, "C44": 49.0, "C55": 31.7, "C66": 39.6, "C15": -5.3, "C25": -15.3, "C35": -4.6, "C46": -11.1}, "density_g_per_cm3": 4.39, "hydrostatic_bulk_modulus_GPa": 61.5, "bulk_modulus_bounds_GPa": [61.5, 68.3], "shear_modulus_bounds_GPa": [32.0, 35.9], "universal_anisotropy_index": 0.72, "bulk_over_shear_modulus": 1.91, "young_moduli_along_x_y_z_GPa": [63.0, 101, 60.3], "linear_compressibilities_along_x_y_z_per_TPa": [7.66, 2.13, 6.48], "longitudinal_sound_speed_km_per_s": 5.01, "transverse_sound_speed_km_per_s": 2.78, "mean_sound_speed_km_per_s": 3.1, "debye_temperature_K": 381, "minimum_lattice_thermal_conductivity_W_per_m_K": 1.0}, "structure": {"cell": {"a": 18.437, "b": 4.078, "c": 11.54, "beta": 128.23}, "sites": [["Ba", "2a", 0, 0, 0], ["Ba", "2a", 0.0045, 0, 0.5017], ["Ba", "2a", 0.2978, 0, 0.0508], ["Sr", "2a", 0.3107, 0, 0.5657], ["Mg", "2a", 0.5651, 0, 0.7959], ["Mg", "2a", 0.5645, 0, 0.2948], ["Mg", "2a", 0.7357, 0, 0.2246], ["Mg", "2a", 0.7368, 0, 0.7118], ["F", "2a", 0.0662, 0, 0.2939], ["F", "2a", 0.0724, 0, 0.7984], ["F", "2a", 0.2303, 0, 0.212], ["F", "2a", 0.2334, 0, 0.6995], ["F", "2a", 0.4524, 0, 0.5863], ["F", "2a", 0.4513, 0, 0.0855], ["F", "2a", 0.4791, 0, 0.8396], ["F", "2a", 0.482, 0, 0.3459], ["F", "2a", 0.6193, 0, 0.1908], ["F", "2a", 0.6258, 0, 0.6991], ["F", "2a", 0.6745, 0, 0.0031], ["F", "2a", 0.676, 0, 0.4977], ["F", "2a", 0.8095, 0, 0.4383], ["F", "2a", 0.8153, 0, 0.9257], ["F", "2a", 0.846, 0, 0.2355], ["F", "2a", 0.8474, 0, 0.7217]], "relaxed_in": "r²SCAN", "starting_structure": "a calculated one from the Materials Project"}, "ground_state": {"method": "r²SCAN", "program": "dft", "energy_above_hull_meV_per_atom": 14, "magnetic_order": "none"}, "run_times": {"this_property": ["r²SCAN relaxation in a fixed cell for the elastic constants, 3 runs (24 atoms, 81 k-points): from 4 s (4 steps) to 4 s (5 steps) on one H100 GPU, summing to 13 s.", "r²SCAN relaxation in a fixed cell for the elastic constants, 3 runs (24 atoms, 81 k-points): from 67 s (5 steps) to 2.3 min (4 steps) on 4 vCPUs, summing to 5.2 min.", "r²SCAN relaxation in a fixed cell for the elastic constants, 3 runs (24 atoms, 81 k-points, 4 steps): 62 to 78 s each on 16 vCPUs, summing to 3.6 min.", "Together these used 79 vCPU-minutes and 13 s of an H100."]}}